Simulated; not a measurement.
{"formula": "SrSn4", "space_group": "Cmcm", "property": "Mössbauer parameters", "of": {"nucleus": "119Sn"}, "method": {"name": "r²SCAN", "program": "dft", "known_error": "In our tests its isomer shifts missed 27 measured ones by 0.12 mm/s on average, and its splittings were typically a quarter off, and too large for tin(II)."}, "notes": ["The parameters are for atoms at rest. Velocities are for the γ ray of 23.87 keV. The splitting has the sign of eQVzz, for the excited level's tabulated quadrupole moment Q of −132 mb (Stone, IAEA, INDC(NDS)-0833, 2021). A site's number counts its element's sites in the structure's order.", "The isomer shift is against CaSnO₃ or SnO₂, from the density at the nucleus by a straight line that is fitted to the measured shifts of 27 sites. How well it ranks similar crystals hasn't been tested.", "Spin–orbit coupling is left out, which can move the gradients at and beside Sn. In our tests it moved some heavy elements' by next to nothing, and Bi's in Bi₂Se₃ by over half.", "Where the asymmetry is near 1, the signs and Vzz's axis say little.", "The remaining notes are on the crystal's structure and ground state.", "r²SCAN puts grey tin, the reference for Sn, about 0.1 eV per atom too far below white tin, the metal (against the real difference in Mehl et al., arXiv:2010.07168). So a metal's formation energy can be about 0.1 eV too high for each Sn atom, as our fit to measured intermetallics also finds, with a wide scatter. That changes its energy above the hull only where elemental Sn is a competing phase."], "structure": {"cell": {"a": 4.616, "b": 17.553, "c": 7.158}, "sites": [["Sr", "4c", 0, 0.3877, 0.25], ["Sn", "4a", 0, 0, 0], ["Sn", "4c", 0, 0.5893, 0.25], ["Sn", "8f", 0, 0.1957, 0.0472]], "relaxed_in": "r²SCAN", "starting_structure": "a measured one from the Crystallography Open Database"}, "values": {"sites": {"Sn1": {"isomer_shift_mm_per_s": 2.68, "quadrupole_splitting_mm_per_s": -1.12, "Vzz_1e21_V_per_m2": 13.5, "asymmetry": 0.12, "Vzz_axis": "at 45° to its shortest bond (to Sn)"}, "Sn2": {"isomer_shift_mm_per_s": 2.64, "quadrupole_splitting_mm_per_s": 0.71, "Vzz_1e21_V_per_m2": -7.45, "asymmetry": 0.96, "Vzz_axis": "along c (towards a neighbouring Sr)"}, "Sn3": {"isomer_shift_mm_per_s": 2.37, "quadrupole_splitting_mm_per_s": 0.94, "Vzz_1e21_V_per_m2": -10.5, "asymmetry": 0.68, "Vzz_axis": "at 25° to its shortest bond (to Sn)"}}, "mean_isomer_shift_mm_per_s": 2.52}, "ground_state": {"method": "r²SCAN", "program": "dft", "energy_above_hull_meV_per_atom": 69, "magnetic_order": "none"}, "notes_on_the_results": {"notes": ["By Löwdin's projections, Sn1's valence shell holds 1.56 s and 2.42 p electrons, of which the p orbital along the axis of Vzz holds 0.68 electrons, and the two across it 0.87 each on average; Sn2's valence shell holds 1.57 s and 2.41 p electrons, of which the p orbital along the axis of Vzz holds 0.87 electrons, and the two across it 0.77 each on average; Sn3's valence shell holds 1.47 s and 2.56 p electrons, of which the p orbital along the axis of Vzz holds 0.93 electrons, and the two across it 0.81 each on average. These counts move charge from anions to cations, so they compare only between sites with like neighbours, and to about 0.03 electron. In our tests an imbalance of under 0.2 electron followed the gradient poorly. In a few test crystals an s electron was worth about +3.6 mm/s of shift, and a p electron −0.4."]}, "run_times": {"this_property": ["r²SCAN single point with electric field gradients, 2 runs (10 atoms): 17 s (756 k-points) and 19 s (1,512 k-points) on 16 vCPUs (AMD EPYC).", "r²SCAN single point (10 atoms, 360 k-points): 28 s on 4 vCPUs (AMD EPYC).", "Together these used 11 vCPU-minutes."]}}